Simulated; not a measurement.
{"formula": "GaAtCl", "space_group": "C2/m", "property": "effective masses", "method": {"name": "r²SCAN+rVV10 without spin–orbit coupling or phonons, as the bare bands' conductivity masses, averaged over each edge's carriers at 300 K", "program": "The DFT code and BoltzTraP2 26.3.1", "known_error": "Without spin–orbit coupling, masses in compounds of Tl, Pb, Bi, Po or At can be far off, and in our tests on two lead chalcogenides were about four times the measured ones or more."}, "notes": ["A carrier's mass is the harmonic mean over directions.", "The distance to the next band is the least at one k-point, among the states within 0.1 eV of the edge.", "Spin–orbit coupling on its heavy atoms can change the masses markedly.", "Coordinates of k are in the reciprocal axes of the conventional cell.", "The remaining notes are on the crystal's structure and ground state.", "Nearly all the compounds of At from which the hull is built are copies of like elements' compounds, so a missing competing phase is likelier than usual.", "Spin–orbit coupling, left out unless a result names it, is strong in At. In our r²SCAN tests it raised four astatides' formation energies by 0.2 eV per At atom, lowered KAtF₄'s by as much, and narrowed the astatides' gaps by up to 0.9 eV.", "The gap in r²SCAN+rVV10 is typically 20 to 30% too narrow, by our tests.", "With spin–orbit coupling a gap in r²SCAN+rVV10 is usually too narrow, so it needn't be nearer the real one than the gap without."], "values": {"electron_mass_mₑ": 0.36, "electron_masses_by_direction_mₑ": {"along b": 0.16, "at 13° from c": 0.5, "at 13° from the normal to the bc plane": 6.5}, "electron_density_of_states_mass_mₑ": 0.72, "effective_density_of_conduction_states_at_300_K_per_cm3": 1.5e+19, "conduction_bottom_at": "zone-boundary point k = (1, 0, 0)", "distance_to_the_next_conduction_band_eV": 1.06, "hole_mass_mₑ": 0.92, "hole_masses_by_direction_mₑ": {"at 16° from a": 0.44, "along b": 1.7, "at 16° from the normal to the ab plane": 2.4}, "hole_density_of_states_mass_mₑ": 1.2, "effective_density_of_valence_states_at_300_K_per_cm3": 3.4e+19, "valence_top_at": "zone-boundary point k = (1, 0, 0)", "distance_to_the_next_valence_band_eV": 0.83}, "structure": {"cell": {"a": 16.453, "b": 4.099, "c": 6.504, "beta": 107.09}, "sites": [["Ga", "4i", 0.0754, 0, 0.025], ["At", "4i", 0.3767, 0, 0.2011], ["Cl", "4i", 0.1623, 0, 0.3481]], "relaxed_in": "r²SCAN+rVV10", "starting_structure": "a guess, made by putting other elements into another crystal's structure, with its cell estimated from like compounds, by learned potentials and a fit to DFT's volumes"}, "ground_state": {"method": "r²SCAN+rVV10", "program": "dft", "energy_above_hull_meV_per_atom": 5, "magnetic_order": "none"}, "run_times": {"this_property": ["r²SCAN+rVV10 single point with band energies, 2 runs (6 atoms, 48 k-points): 8 s (bands at 30 k-points) and 11 s (bands at 69 k-points) on 4 vCPUs (AMD EPYC).", "r²SCAN+rVV10 single point with band energies, 4 runs (6 atoms, 48 k-points): from 16 s (bands at 255 k-points) to 25 s (bands at 320 k-points) on 16 vCPUs (Intel Xeon), summing to 79 s.", "BoltzTraP2, band interpolation and Boltzmann transport (6 atoms, 2 bands, 608 irreducible k-points): 27 s on 4 vCPUs (AMD EPYC).", "Together these used 24 vCPU-minutes."]}}